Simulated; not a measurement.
{"material": "amorphous SiO₂/largely crystalline HfO₂ with an oxide layer of 75% Dy and 25% Lu", "family": "dipole layers between amorphous silica and largely crystalline hafnia", "design": {"dopant": "Dy", "codopant": "Lu", "share": 25}, "added_cations_1e14_per_cm2": {"Dy": 5.44, "Lu": 1.81}, "method": "Learned potentials made this structure. NEP89 quenched the two films, and PET-MAD relaxed them, and then, with every mass set to 25 u, melted the middle of the stack at 5000 K, held it at 3200 K for 4.5 ps, cooled it to 1400 K in 9 ps and then to 100 K, and relaxed it. r²SCAN in our DFT code at 500 eV (PAW, Γ point, dipole correction) then relaxed it for up to 12 steps, towards 0.12 eV/Å. Atoms tagged 0 stayed where the potentials put them, and those tagged 2 moved as one body. The undoped stacks' and crystalline oxides' values were calculated beforehand in our DFT code, with the same PAW files. A threshold shift is the vacuum step of a blank, which is the same stack with a layer of HfO₂, less this stack's. The learned potential is poor for open 4f shells, so it melted Y in place of Dy, and only the DFT relaxation tells the two apart. There Dy is trivalent, with its 4f electrons held in the core, so their levels are left out of the gap.", "check_against_measurements": "This method missed its check: for six elements, differences between mean shifts were 0.32 V off, where 0.25 was allowed and predicting no change gives 0.44. That supports a large change's direction, and not its size. The other quantities are unchecked. Measured with Dy alone, in other stacks: about −0.25 V from a 1 nm cap, of which an unknown share reached the interface (Van Elshocht et al., Journal of Vacuum Science and Technology B 27, 209, 2009). No measured shift was compared for Lu.", "limits": "There is no silicon channel, gate metal or fixed charge, and the layer was put at the interface by hand. The potentials have no explicit long-range electrostatics. PET-MAD's energies favour large dipoles more than r²SCAN's do, so it probably exaggerates differences between layers. The slab's free faces can set its gap. The melt's height is fixed by an assumed volume for each oxide, which the added thickness mostly repeats.", "note": "This is one small glass. Its step scatters from glass to glass by 0.6 to 1.2 V, depending on the layer, so only the mean of many is a prediction. A state's shares are as our DFT code divides it among the atoms, and another division would give other shares.", "caution": "Some of these results are doubtful; see the notes after them.", "zero_of_the_shifts": "The blank only adds HfO₂ to HfO₂, which should shift nothing, yet its vacuum step lies 0.26 ± 0.05 V from that of the stack with no layer, for an unknown cause. So the zero of these shifts is unsure by about that much, and those from the blank were mostly more negative than the measured ones.", "threshold_shift_of_all_cells_V": {"mean": -0.38, "standard_error": 0.07, "cells": 128, "mean_from_the_stack_with_no_layer": -0.116}, "r2SCAN": {"vacuum_step_hafnia_less_silica_eV": -0.977, "slab_gap_eV": 4.105, "highest_filled_state_shares": {"O": 0.93, "Si": 0.0, "Hf": 0.01, "Dy": 0.06, "Lu": 0.0}, "lowest_empty_state_shares": {"O": 0.41, "Si": 0.0, "Hf": 0.58, "Dy": 0.01, "Lu": 0.0}, "threshold_shift_V": -0.884, "largest_force_left_eV_per_angstrom": 0.115, "dopants": {"Dy": {"effective_coordination_number": 4.87, "oxygen_bond_angstrom": 2.246, "share_of_its_oxygens_on_Si": 0.5, "share_of_its_oxygens_on_Hf": 0.46}, "Lu": {"effective_coordination_number": 5.31, "oxygen_bond_angstrom": 2.191, "share_of_its_oxygens_on_Si": 0.8, "share_of_its_oxygens_on_Hf": 0.1}}, "Si_O_Si_bridges": 41, "oxygens_on_one_Si": 14, "O_O_bonds": 0}, "structure_from_the_learned_potentials": {"cell_angstrom": [10.5, 10.5, 29.0], "elements": "O O O O Si O Si O O O O O Si O O Si Si Si O Si Si O O O Si O Si O O Si O O O Si O O O O O Si Si O O Si O O O O O Si Si O O O O O O Si Si O Si O O O Si Si O O Si O O Si O Hf Hf O O O O O O O O O O O O Hf O O Hf Hf O O O Hf Hf O O Hf O Hf Hf O Hf Hf Hf Hf O O Hf O Hf O O O O O O O O O O Hf O O O O Hf Hf Hf Hf O O O O Hf O Hf O O Hf O O Dy Dy O O O Dy Lu O O Dy O O O Dy Dy O O O Lu O", "tags": "01001111001000010100011011110001001000001110110010001011111100011010110121211222221112211222122211121112112111222212111121112122211212222221211111111111111111111111", "positions_angstrom": [[7.958, 3.794, 7.624], [6.244, 8.821, 10.116], [5.118, 6.359, 5.324], [9.864, 5.05, 6.073], [2.974, 9.532, 9.602], [1.052, 2.792, 9.886], [2.902, 4.733, 12.649], [7.96, 8.491, 14.51], [9.252, 0.925, 7.775], [0.346, 1.408, 5.642], [4.002, 3.98, 11.674], [6.62, 9.999, 7.638], [1.799, 3.466, 8.586], [5.679, 4.941, 7.413], [5.818, 0.955, 5.465], [2.44, 0.488, 15.405], [1.825, 1.175, 6.32], [9.0, 8.872, 13.368], [1.164, 7.209, 6.531], [4.845, 2.131, 6.016], [5.746, 4.946, 5.78], [5.915, 3.826, 9.681], [6.289, 10.274, 12.517], [1.703, 10.051, 6.326], [1.012, 1.27, 10.52], [8.611, 5.812, 12.891], [0.84, 7.422, 14.874], [2.402, 7.602, 15.077], [5.318, 7.782, 7.654], [0.31, 5.913, 7.105], [3.46, 8.271, 5.979], [1.886, 5.952, 17.907], [8.858, 8.914, 8.804], [5.643, 9.071, 8.587], [3.315, 8.423, 10.743], [2.117, 8.838, 8.404], [7.311, 4.863, 5.315], [4.976, 3.59, 5.264], [1.847, 2.175, 7.608], [2.095, 8.552, 6.806], [9.23, 7.38, 9.402], [10.202, 2.115, 14.454], [7.831, 0.353, 10.221], [9.296, 1.217, 6.146], [0.456, 5.86, 14.514], [3.276, 3.969, 9.131], [4.357, 10.012, 8.905], [9.771, 6.56, 8.13], [7.88, 6.611, 9.81], [6.4, 3.652, 8.097], [5.002, 7.804, 6.054], [8.697, 2.614, 5.57], [10.332, 7.276, 10.572], [8.28, 0.032, 5.596], [10.361, 0.33, 9.939], [8.199, 8.662, 11.89], [2.722, 6.296, 12.118], [9.021, 10.493, 9.117], [7.073, 9.789, 11.219], [5.115, 7.382, 12.586], [6.719, 10.214, 6.001], [3.318, 1.574, 5.742], [5.481, 2.404, 7.526], [0.766, 1.443, 12.108], [0.201, 0.882, 13.514], [8.514, 4.124, 6.128], [2.353, 0.381, 10.246], [6.064, 8.851, 5.376], [4.447, 4.436, 10.146], [10.476, 8.074, 13.534], [1.253, 4.799, 7.837], [3.98, 7.148, 11.476], [6.221, 2.498, 21.913], [8.677, 9.516, 19.592], [7.685, 2.496, 23.305], [10.204, 9.528, 18.23], [10.058, 4.164, 19.997], [0.968, 5.999, 21.916], [0.968, 9.503, 21.912], [0.97, 2.502, 21.922], [8.943, 9.512, 21.715], [3.732, 7.752, 23.671], [4.778, 9.581, 18.073], [9.752, 2.17, 18.006], [2.284, 8.005, 19.318], [6.538, 4.244, 23.735], [3.695, 9.513, 21.716], [0.783, 0.814, 18.38], [4.576, 2.155, 17.868], [3.73, 4.25, 23.682], [5.108, 7.747, 22.206], [7.69, 5.996, 23.304], [5.018, 4.37, 16.406], [1.293, 7.751, 23.724], [8.946, 2.5, 21.723], [5.102, 0.749, 22.205], [6.037, 4.366, 18.144], [7.336, 9.514, 17.952], [1.395, 0.043, 14.229], [10.352, 0.752, 22.207], [4.867, 0.8, 20.056], [6.04, 7.861, 18.154], [3.601, 9.545, 19.666], [6.543, 7.747, 23.731], [3.32, 6.089, 19.548], [6.129, 0.713, 18.238], [7.69, 9.5, 23.301], [3.406, 2.526, 19.527], [10.065, 0.782, 20.123], [2.323, 0.641, 19.681], [2.44, 5.999, 23.301], [6.217, 9.498, 21.916], [2.439, 2.5, 23.31], [8.978, 4.251, 23.678], [1.844, 2.591, 18.128], [1.286, 0.749, 23.734], [3.994, 0.127, 15.121], [2.314, 4.328, 19.816], [4.8, 7.784, 20.06], [7.157, 2.588, 18.038], [8.977, 0.748, 23.68], [10.062, 7.684, 20.032], [4.813, 4.224, 19.813], [8.513, 6.041, 19.652], [6.535, 0.749, 23.73], [1.82, 0.019, 16.827], [3.728, 0.752, 23.678], [1.289, 4.253, 23.736], [10.355, 7.752, 22.203], [8.577, 2.517, 19.654], [0.573, 7.642, 18.201], [10.354, 4.248, 22.21], [7.499, 7.787, 19.765], [8.945, 6.002, 21.719], [8.982, 7.753, 23.672], [3.697, 5.996, 21.719], [2.439, 9.503, 23.3], [3.695, 2.504, 21.724], [5.102, 4.245, 22.21], [9.795, 6.015, 18.094], [6.219, 5.995, 21.919], [0.736, 4.28, 18.33], [4.584, 6.265, 18.036], [7.53, 0.746, 19.776], [4.7, 2.394, 15.656], [7.066, 6.586, 11.687], [7.701, 4.134, 15.712], [7.191, 6.055, 17.885], [4.67, 6.068, 10.373], [8.548, 2.339, 16.096], [1.168, 3.722, 14.735], [2.519, 2.149, 15.346], [5.614, 7.809, 16.097], [8.924, 5.803, 15.828], [10.487, 7.721, 16.217], [3.331, 4.644, 14.216], [9.399, 10.443, 13.331], [5.965, 9.564, 14.685], [4.053, 6.311, 15.8], [10.438, 4.13, 16.421], [7.51, 4.303, 19.81], [6.511, 0.983, 16.002], [0.059, 6.081, 12.255], [1.364, 4.232, 12.571]]}, "structure_after_r2SCAN": {"cell_angstrom": [10.5, 10.5, 29.0], "elements": "O O O O Si O Si O O O O O Si O O Si Si Si O Si Si O O O Si O Si O O Si O O O Si O O O O O Si Si O O Si O O O O O Si Si O O O O O O Si Si O Si O O O Si Si O O Si O O Si O Hf Hf O O O O O O O O O O O O Hf O O Hf Hf O O O Hf Hf O O Hf O Hf Hf O Hf Hf Hf Hf O O Hf O Hf O O O O O O O O O O Hf O O O O Hf Hf Hf Hf O O O O Hf O Hf O O Hf O O Dy Dy O O O Dy Lu O O Dy O O O Dy Dy O O O Lu O", "tags": "01001111001000010100011011110001001000001110110010001011111100011010110121211222221112211222122211121112112111222212111121112122211212222221211111111111111111111111", "positions_angstrom": [[7.958, 3.794, 7.624], [6.251, 8.801, 10.095], [5.118, 6.359, 5.324], [9.864, 5.05, 6.073], [2.963, 9.549, 9.59], [1.058, 2.797, 9.877], [2.687, 4.691, 12.379], [7.933, 8.584, 14.258], [9.252, 0.925, 7.775], [0.346, 1.408, 5.642], [3.859, 3.933, 11.515], [6.62, 9.999, 7.638], [1.799, 3.466, 8.586], [5.679, 4.941, 7.413], [5.818, 0.955, 5.465], [2.353, 0.761, 15.287], [1.825, 1.175, 6.32], [8.975, 9.113, 13.168], [1.164, 7.209, 6.531], [4.845, 2.131, 6.016], [5.746, 4.946, 5.78], [5.916, 3.82, 9.672], [6.189, 10.448, 12.313], [1.703, 10.051, 6.326], [0.989, 1.278, 10.519], [8.622, 6.174, 12.892], [0.911, 7.863, 14.413], [2.47, 8.105, 14.46], [5.318, 7.782, 7.654], [0.31, 5.913, 7.105], [3.46, 8.271, 5.979], [1.584, 6.674, 17.403], [8.858, 8.914, 8.804], [5.643, 9.071, 8.587], [3.343, 8.457, 10.734], [2.117, 8.838, 8.404], [7.311, 4.863, 5.315], [4.976, 3.59, 5.264], [1.847, 2.175, 7.608], [2.095, 8.552, 6.806], [9.314, 7.433, 9.393], [10.02, 2.432, 14.251], [7.739, 0.461, 10.044], [9.296, 1.217, 6.146], [0.612, 6.27, 14.17], [3.301, 3.971, 9.01], [4.357, 10.012, 8.905], [9.771, 6.56, 8.13], [8.066, 6.601, 9.983], [6.4, 3.652, 8.097], [5.002, 7.804, 6.054], [8.697, 2.614, 5.57], [10.54, 7.494, 10.411], [8.28, 0.032, 5.596], [10.299, 0.354, 9.986], [8.191, 8.89, 11.706], [2.538, 6.234, 11.793], [9.01, 10.503, 9.091], [7.021, 9.932, 11.077], [4.883, 7.179, 12.622], [6.719, 10.214, 6.001], [3.318, 1.574, 5.742], [5.481, 2.404, 7.526], [0.782, 1.477, 12.098], [0.05, 1.106, 13.486], [8.514, 4.124, 6.128], [2.322, 0.393, 10.21], [6.064, 8.851, 5.376], [4.438, 4.434, 10.055], [10.47, 8.403, 13.092], [1.253, 4.799, 7.837], [3.868, 7.083, 11.367], [5.848, 3.219, 21.299], [8.346, 10.217, 18.966], [7.313, 3.216, 22.692], [9.872, 10.248, 17.583], [9.7, 4.877, 19.402], [0.595, 6.719, 21.302], [0.596, 10.223, 21.299], [0.598, 3.222, 21.308], [8.571, 10.232, 21.101], [3.359, 8.473, 23.058], [4.522, 10.263, 17.51], [9.357, 2.738, 17.438], [1.947, 8.686, 18.859], [6.165, 4.964, 23.121], [3.322, 10.233, 21.102], [0.446, 1.504, 17.881], [4.207, 2.807, 17.309], [3.358, 4.971, 23.068], [4.735, 8.467, 21.592], [7.318, 6.716, 22.69], [4.839, 4.953, 15.858], [0.92, 8.472, 23.111], [8.574, 3.22, 21.109], [4.729, 1.469, 21.591], [5.722, 5.11, 17.634], [7.028, 10.227, 17.311], [1.115, 0.233, 14.347], [9.979, 1.472, 21.594], [4.508, 1.503, 19.453], [5.713, 8.533, 17.648], [3.187, 10.305, 18.984], [6.171, 8.467, 23.117], [3.022, 6.797, 18.944], [5.794, 1.424, 17.718], [7.318, 10.22, 22.688], [3.04, 3.237, 18.949], [9.727, 1.463, 19.528], [1.94, 1.44, 19.249], [2.068, 6.719, 22.688], [5.845, 10.218, 21.302], [2.066, 3.22, 22.696], [8.605, 4.971, 23.065], [1.453, 3.299, 17.524], [0.914, 1.469, 23.12], [3.862, 0.51, 14.786], [1.978, 5.024, 19.248], [4.44, 8.499, 19.439], [6.806, 3.305, 17.49], [8.605, 1.468, 23.066], [9.698, 8.443, 19.436], [4.467, 4.932, 19.267], [8.204, 6.763, 19.039], [6.162, 1.469, 23.117], [1.93, 0.339, 16.828], [3.356, 1.472, 23.064], [0.917, 4.973, 23.123], [9.983, 8.472, 21.589], [8.22, 3.22, 19.056], [0.322, 8.39, 17.656], [9.982, 4.968, 21.597], [7.158, 8.509, 19.186], [8.572, 6.722, 21.105], [8.61, 8.473, 23.058], [3.325, 6.717, 21.105], [2.066, 10.224, 22.686], [3.322, 3.224, 21.11], [4.73, 4.965, 21.596], [9.527, 6.767, 17.516], [5.846, 6.715, 21.306], [0.416, 5.057, 17.806], [4.321, 6.899, 17.43], [7.187, 1.437, 19.218], [4.38, 3.013, 15.117], [7.026, 6.848, 11.739], [7.386, 4.85, 15.052], [6.918, 6.75, 17.331], [4.648, 6.068, 10.283], [8.18, 3.053, 15.576], [0.963, 4.033, 14.576], [2.249, 2.4, 15.113], [5.471, 8.42, 15.59], [8.678, 6.47, 15.227], [10.532, 8.345, 15.663], [3.152, 4.689, 13.922], [9.207, 10.714, 13.268], [5.942, 10.213, 14.517], [4.16, 6.846, 14.964], [10.036, 4.725, 15.959], [7.183, 5.025, 19.243], [6.256, 1.719, 15.474], [0.024, 6.228, 12.039], [1.133, 4.265, 12.358]]}, "notes_on_the_results": {"known_limit": "Where our DFT code holds a lanthanide's 4f shell in the core, it uses pslibrary's PAW files with an added f projector. That projector was set by agreement with VASP, so a repeat in VASP isn't wholly independent. "}, "run_times": ["melt and quench of 2 cells with the learned potential PET-MAD, 64 runs (164 atoms): 1,991 to 6,834 s each on 4 vCPUs (AMD EPYC, Intel Xeon).", "r²SCAN relaxation in our DFT code, 128 runs (164 atoms): 151 to 884 s each on 16 vCPUs (AMD EPYC, Intel Xeon).", "HSE06 single point in our DFT code, 4 runs (164 atoms): 485 to 964 s each on 16 vCPUs (AMD EPYC, Intel Xeon)."]}